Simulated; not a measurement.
{"film": "amorphous In–Ga–Zn oxide (In:Ga:Zn = 4:2:3)", "defect": "one added H", "series": "Added H atoms in amorphous In–Ga–Zn oxide (In:Ga:Zn = 4:2:3), from site to site", "method": "Plane-wave PAW DFT in our DFT code, at the one k-point (¼, ¼, ¼) and at the film's own fixed lattice. r²SCAN found the structures, with the middle of a smooth cutoff at 330 eV in the searches and then at 540 eV. HSE06, DD-PBE0 and HISS are single points at those structures, at 510 eV. DD-PBE0 has 1/ε∞ = 0.267 of exact exchange, by the film's calculated ε∞, and HISS is a double range-separated hybrid. An even number of electrons was relaxed without spin, and then tested for a lower magnetic state in r²SCAN, but in the hybrids only at saddles with a narrow gap. \"HSE06, relaxed\" is no single point, but has each structure converged again in HSE06. At each charge DFT relaxed starting structures about the site, and for a full shell that stayed there a learned potential proposed more. The lowest form at the site was taken, which needn't be the lowest in the cell. Where hops were searched, it then settled, step by step, into any lower minimum that it reaches with its electrons kept, either over less than 0.2 eV or, if that minimum is no hop away, by a way no higher than its lowest hop. Values are for the settled form unless they say otherwise. H was searched throughout one sphere, of radius 3.5 Å about an O, so its forms lie at different places. At +1 it's a hydroxyl. At −1 it was searched as H⁻ on metal, and separately as a hydroxyl beside two electrons that metals trap within 4.2 Å of the H, and a level takes the lower of those in each method unless it says otherwise. That second search mostly began by drawing two metals together as the O between them made way. It had no learned potential, hops or settling, so how fast its form arises is unknown, and charge 0 wasn't started from it. A hop moves an O or H by over 1.5 Å to another site, or changes what an H is bonded to. It keeps any trapped electrons at every minimum and saddle on its way, and in r²SCAN has a barrier back of at least 0.15 eV. Its barrier is r²SCAN's highest saddle over the start, with no zero-point energy or correction for images. Where it has several, those within 0.1 eV of that one were tested too, and some lower ones, as where its prefactor is large. Its rate adds the waiting time over any of them that lengthens the wait by a quarter or more in some method. An untested one may still be the slowest. A rate is along that one way, and counts no time in any minimum but the start. A hop's end may fall further. A single hop may be undone, so these aren't the activation energies of diffusion. Climbing-image nudged elastic bands (NEBs) ran towards the likeliest neighbouring minima. A saddle was sought at each hump, and any that converged was relaxed down both sides, until saddles, or NEBs with no hump, joined the two ends, or a few rounds had run. The lowest hops found are given, with each sort of end in turn. Rates are from harmonic transition-state theory with quantum modes and no thermal expansion, times Skodje and Truhlar's tunnelling factor for a parabolic barrier. A prefactor is one saddle's rate divided by exp(−barrier/kT), so it includes the zero-point energy, which the barrier leaves out. Every method's rate has r²SCAN's prefactor, in which any other mode within 15 cm⁻¹ of zero counts as 15. The modes are the whole cell's, at the lower cutoff. Structures and charges are r²SCAN's. In, Ga and Zn count as bonded to O within 2.65, 2.35 and 2.5 Å, and to H within 2.45, 2.2 and 2.25. A bond to O is broken or made if it passes that by 0.15 Å on both sides. Coordinates are in Å from the O, the vacant site, the H or the middle of two H.", "film's_making": "The film is modelled by 6 cubic, periodic and stoichiometric cells of 168 atoms, with no surface and no hydrogen of their own. A learned potential cooled each from a melt, at 10 K/ps from 1,900 to 700 K, at no pressure. 2 more of this film's cells were dropped for beginning to crystallise. r²SCAN relaxed the cells to zero pressure, though a cube keeps a shear stress of about 1 GPa, and aged them: it put a vacancy (neutral, and +2) or a proton at each O, or a hydride beside each metal atom, relaxed, undid that and relaxed again, and kept any form that was over 0.04 eV lower with no O–O or metal–metal bond. A wider search can still find lower ones. A sputtered or ALD film isn't made so, and its structure may differ.", "known_errors": "At 34 sites r²SCAN's search was repeated with twice the effort and another seed. Of their 50 lowest barriers, 37 stayed within 0.05 eV. The rest moved by a median of 24%, and three several-fold, mostly as the defect began in another form. At the full cutoff and with opposite finite differences, 12 hops' r²SCAN prefactors moved by 0.08 of a decade (root mean square; 20%), but the harmonic approximation itself wasn't tested. Converged again in cells eight times as large, in r²SCAN at the lower cutoff, 61 barriers moved by 0.10 eV (root mean square; 12% of their mean), and most where the defect rearranges the film widely. Nine more had saddles whose filled level lay over r²SCAN's conduction edge or within 0.3 eV of it, and at least four of those ionised. Even with their electrons kept at the defect, the nine fell by 25% on average (17% in HSE06 at those structures), and two by over 75%. At the same structures, 31 r²SCAN barriers differed in VASP by 0.05 eV (root mean square; 6%). Against the RPA at the same structures, 36 barriers of defects with H were on average 12% lower in r²SCAN, and 7 to 8% in HSE06 and DD-PBE0, while HISS's scattered by 12%. For 24 of bare vacancies, the root mean square difference was 5% in HSE06 and DD-PBE0, 10% in r²SCAN and 14% in HISS. ", "lab_check": "We found no measurement of single hops in a film, or of H⁻'s, so only H⁺'s long-range diffusion was tested. For H⁺ in crystalline In₂O₃, HSE06's diffusivity at 450 °C was 6 times the measured one, within our bar of 30 times, but its activation energy was 44% (0.21 eV) too high, which misses our bar of 25%. In amorphous InGaZnO₄, HSE06's diffusivity (a geometric mean of eight cells) was off from four measured ones by a factor of 12 (from the logarithms' root mean square), within the bar of 30, being about 12 times too low at 100 °C and 19 times too high at 400. Its activation energy was 54% (0.44 eV) over the slope through those four, which misses the bar of 25%, and the other methods' were 46 to 68% over. The search was widened after the first comparison, in which HSE06 had a factor of 14 and 61%. The four are from one study, by way of a later paper's figure, of films rich in H whose ratio we took to be 1:1:1, and don't lie on one line: deuterium's slope up to 200 °C is 0.89 eV, and H's from 300 °C is 1.29. In crystalline ZnO, where we set no bar as measured slopes disagree, HSE06's diffusivity at 300 °C was about 85 times two measured ones, which traps may lower. Models of films' anneals and transistors' drift that were built on like calculations have missed their tests against measurements.", "cell": {"atoms": "In32 Ga16 Zn24 O96", "side_Å": 12.83, "film's_density_g/cm³": 6.04}, "site": "cell 1, site 120, an O that was chosen at random, apart from its cell's others", "charges": [{"charge": "+1", "start": {"hydrogen_is": "a hydroxyl", "hydrogen": [{"nearest_O_Å": 0.97, "next_O_Å": 2.27, "between_those_O_Å": 2.95, "nearest_O's_metals": "Zn at 1.95 Å (4 O), Zn at 1.99 Å (4 O), Zn at 2.06 Å (5 O)", "Bader_charge_e": 0.61}]}, "search": "21 relaxations at neighbouring places, 53 NEBs and 67 saddles", "hops": [{"hop": "the proton moves to another O", "saddles_on_the_way": 2, "at_the_highest": "a rearrangement on the way", "H_moves_Å": [1.5], "film's_change": {"furthest_move": "Zn by 1.24 Å", "move_over_0.5_Å": "2 Zn, 2 Ga, 5 O and 1 In", "bonds_broken": "1 In–O, 1 Ga–O and 2 Zn–O", "bonds_made": "4 Ga–O and 2 Zn–O"}, "saddle": {"its_unstable_mode_moves_most": "Ga", "hydrogen": [{"nearest_O_Å": 0.969, "next_O_Å": 2.46, "between_those_O_Å": 3.26, "nearest_O's_metals": "Zn at 2.02 Å (4 O), Zn at 2.04 Å (4 O), Zn at 2.24 Å (4 O)", "Bader_charge_e": 0.56}], "moving_O's_metals": "Ga at 2.08 Å (5 O), In at 2.10 Å (6 O), In at 2.14 Å (6 O)", "atoms_within_3.5_Å_of_the_moving_O_xyz": "O 0.00 0.00 0.00; Ga -0.33 0.60 1.97; In -1.81 -0.94 -0.48; In 1.63 -1.13 0.81; Ga -0.06 0.95 -2.27; O -2.14 0.35 1.75; O 0.48 2.34 1.49; O 0.25 -1.18 2.61; O -1.64 0.10 -2.44; O 0.46 2.51 -1.58; Zn -0.39 3.08 -0.01; O 0.91 -3.04 -0.30; O 1.29 0.00 -2.98; O 2.49 0.30 2.11; O 2.99 -1.15 -0.79", "imaginary_wavenumber_cm⁻¹": 129}, "end": {"hydrogen_is": "a hydroxyl", "hydrogen": [{"nearest_O_Å": 0.984, "next_O_Å": 2.05, "between_those_O_Å": 3.01, "nearest_O's_metals": "In at 2.16 Å (6 O), In at 2.22 Å (5 O), In at 2.24 Å (5 O)", "Bader_charge_e": 0.6}]}, "end_over_the_start_eV": {"r²SCAN": 0.67, "HSE06": 0.81, "DD-PBE0": 0.84, "HISS": 1.1, "HSE06, relaxed": 0.8}, "barrier_eV": {"r²SCAN": 0.87, "HSE06": 0.93, "DD-PBE0": 0.96, "HISS": 1.16, "HSE06, relaxed": 0.96}, "barrier's_range_across_methods": {"eV": 0.3, "percent_of_their_mean": 30}, "zero-point_change_eV": -0.08, "other_saddles_that_slow_it": [{"over_r²SCAN's_highest_eV": {"r²SCAN": -0.1, "HSE06": -0.03, "DD-PBE0": -0.02, "HISS": 0.06}, "imaginary_wavenumber_cm⁻¹": 72, "zero-point_change_eV": -0.12, "prefactor_THz": {"100 °C": 120.0, "250 °C": 52.0, "400 °C": 33.0}}], "rates": {"100 °C": {"prefactor_THz": 160.0, "log10_of_the_rate_per_second": {"r²SCAN": 2.5, "HSE06": 1.4, "DD-PBE0": 1.0, "HISS": -2.5, "HSE06, relaxed": 1.0}, "range_in_decades": 5.0, "H's_rate_over_D's": 1.0}, "250 °C": {"prefactor_THz": 120.0, "log10_of_the_rate_per_second": {"r²SCAN": 5.6, "HSE06": 4.7, "DD-PBE0": 4.4, "HISS": 1.9, "HSE06, relaxed": 4.5}, "range_in_decades": 3.8, "H's_rate_over_D's": 1.1}, "400 °C": {"prefactor_THz": 100.0, "log10_of_the_rate_per_second": {"r²SCAN": 7.3, "HSE06": 6.6, "DD-PBE0": 6.3, "HISS": 4.3, "HSE06, relaxed": 6.4}, "range_in_decades": 3.0, "H's_rate_over_D's": 1.1}}, "notes": ["Its rates, and H's over D's (in r²SCAN), count the other saddle given too, while the barrier and the prefactor beside them are those of r²SCAN's highest alone. A height over it is from single points at both saddles, as the search left them, with spin tested only at a narrow gap. Relaxed HSE06 takes HSE06's."]}, {"hop": "the proton moves to another O", "saddles_on_the_way": 5, "at_the_highest": "H turns on its O", "H_moves_Å": [2.81], "film's_change": {"furthest_move": "Zn by 1.60 Å", "move_over_0.5_Å": "5 Zn, 3 Ga, 12 O and 1 In", "bonds_broken": "1 In–O, 1 Ga–O and 7 Zn–O", "bonds_made": "3 Ga–O and 4 Zn–O"}, "saddle": {"its_unstable_mode_moves_most": "H", "hydrogen": [{"nearest_O_Å": 0.969, "next_O_Å": 2.23, "between_those_O_Å": 2.73, "nearest_O's_metals": "Zn at 2.02 Å (4 O), Zn at 2.10 Å (4 O), Zn at 2.19 Å (5 O), Zn at 2.40 Å (4 O)", "Bader_charge_e": 0.55}], "atoms_within_3.5_Å_of_the_moving_H_xyz": "H 0.00 0.00 0.00; O 0.82 0.16 0.49; Zn 0.46 2.03 -0.39; O -0.67 -2.11 0.24; Zn 1.35 -1.78 0.28; O 0.14 -0.31 -2.25; Zn -0.66 -0.93 2.04; Ga -1.12 -1.42 -1.53; O -2.24 0.08 1.65; O -2.53 -0.37 -1.11; Zn 1.08 1.18 2.41; O -1.48 2.54 -0.25; Zn -2.85 1.16 0.01; O 0.73 2.88 1.29; O 1.25 2.32 -2.02; O 0.86 -0.67 3.16", "imaginary_wavenumber_cm⁻¹": 188}, "end": {"hydrogen_is": "a hydroxyl", "hydrogen": [{"nearest_O_Å": 1.021, "next_O_Å": 1.58, "between_those_O_Å": 2.56, "nearest_O's_metals": "Zn at 1.90 Å (4 O), Zn at 2.00 Å (4 O), In at 2.27 Å (5 O)", "Bader_charge_e": 0.64}]}, "end_over_the_start_eV": {"r²SCAN": 0.58, "HSE06": 0.71, "DD-PBE0": 0.75, "HISS": 1.05, "HSE06, relaxed": 0.71}, "barrier_eV": {"r²SCAN": 1.06, "HSE06": 1.12, "DD-PBE0": 1.14, "HISS": 1.33, "HSE06, relaxed": 1.13}, "barrier's_range_across_methods": {"eV": 0.27, "percent_of_their_mean": 24}, "zero-point_change_eV": -0.08, "rates": {"100 °C": {"prefactor_THz": 140.0, "log10_of_the_rate_per_second": {"r²SCAN": -0.1, "HSE06": -0.9, "DD-PBE0": -1.3, "HISS": -3.8, "HSE06, relaxed": -1.1}, "range_in_decades": 3.7, "H's_rate_over_D's": 1.1}, "250 °C": {"prefactor_THz": 100.0, "log10_of_the_rate_per_second": {"r²SCAN": 3.8, "HSE06": 3.3, "DD-PBE0": 3.0, "HISS": 1.2, "HSE06, relaxed": 3.1}, "range_in_decades": 2.6, "H's_rate_over_D's": 1.1}, "400 °C": {"prefactor_THz": 91.0, "log10_of_the_rate_per_second": {"r²SCAN": 6.0, "HSE06": 5.6, "DD-PBE0": 5.4, "HISS": 4.0, "HSE06, relaxed": 5.5}, "range_in_decades": 2.0, "H's_rate_over_D's": 1.1}}}, {"hop": "the proton moves to another O", "saddles_on_the_way": 4, "H_moves_Å": [3.26], "film's_change": {"furthest_move": "Zn by 1.34 Å", "move_over_0.5_Å": "4 Zn, 2 Ga, 6 O and 1 In", "bonds_broken": "1 In–O, 1 Ga–O and 4 Zn–O", "bonds_made": "4 Ga–O and 3 Zn–O"}, "saddle": {"its_unstable_mode_moves_most": "H", "hydrogen": [{"nearest_O_Å": 1.189, "next_O_Å": 1.27, "between_those_O_Å": 2.4, "nearest_O's_metals": "Zn at 1.99 Å (4 O), Zn at 1.99 Å (4 O), Zn at 2.16 Å (5 O), Zn at 2.17 Å (4 O)", "Bader_charge_e": 0.59}], "atoms_within_3.5_Å_of_the_moving_H_xyz": "H 0.00 0.00 0.00; O 0.79 0.85 0.24; O -0.35 -1.15 -0.42; Zn 1.75 -0.85 -0.17; Zn -0.30 0.75 2.09; Ga -0.81 -0.38 -2.10; O -2.02 1.13 1.28; Zn 0.62 2.52 -0.84; O -2.18 0.68 -1.59; O 0.52 0.69 -2.72; Zn -1.32 -2.65 0.44; Zn 1.90 1.96 1.74; O 1.42 0.47 2.90; Zn -2.54 2.14 -0.38; O 2.54 -1.77 1.27; Zn -3.07 -0.43 1.39; O 2.47 -1.57 -1.75"}, "end": {"hydrogen_is": "a hydroxyl", "hydrogen": [{"nearest_O_Å": 0.98, "next_O_Å": 2.09, "between_those_O_Å": 3.07, "nearest_O's_metals": "Ga at 1.99 Å (4 O), Zn at 2.05 Å (4 O), Zn at 2.20 Å (4 O)", "Bader_charge_e": 0.58}]}, "end_over_the_start_eV": {"r²SCAN": 0.61, "HSE06": 0.65, "DD-PBE0": 0.67, "HISS": 0.79, "HSE06, relaxed": 0.67}, "barrier_eV": {"r²SCAN": 1.27, "HSE06": 1.32, "DD-PBE0": 1.35, "HISS": 1.56, "HSE06, relaxed": 1.33}, "barrier's_range_across_methods": {"eV": 0.29, "percent_of_their_mean": 21}, "notes": ["It has no rates, as the start or the saddle has another imaginary mode, or the saddle none."]}], "notes": ["The search ended while the defect was still finding lower forms, so few of this one's hops were tried."]}, {"charge": "−1", "start": {"hydrogen_is": "H on metal", "hydrogen": [{"nearest_O_Å": 2.543, "its_metals": "In at 1.80 Å (5 O)", "Bader_charge_e": -0.43}]}, "search": "22 relaxations at neighbouring places, 13 NEBs and 17 saddles", "ionising": "It can give electrons to the conduction band, as it becomes a hydroxyl. In r²SCAN the lowest such way found has its top 0.97 eV over the start. That is only an upper bound, and has no rate, since the band lies well over its true edge at this k-point.", "hops": [{"hop": "H moves among the metals", "saddles_on_the_way": 2, "H_moves_Å": [3.65], "film's_change": {"furthest_move": "O by 1.29 Å", "move_over_0.5_Å": "6 O, 1 Zn and 1 In", "bonds_broken": "3 In–O and 2 Zn–O", "bonds_made": "3 In–O and 2 Zn–O"}, "saddle": {"its_unstable_mode_moves_most": "H", "hydrogen": [{"nearest_O_Å": 2.337, "its_metals": "Zn at 1.67 Å (3 O), In at 1.85 Å (5 O)", "Bader_charge_e": -0.45}], "atoms_within_3.5_Å_of_the_moving_H_xyz": "H 0.00 0.00 0.00; Zn -1.55 -0.29 0.56; In 1.72 -0.14 -0.68; O 1.81 0.63 1.34; O -1.85 -1.19 -1.11; O 0.63 0.89 -2.35; O -1.10 -1.50 2.01; In 1.17 -1.49 2.13; O -2.41 1.36 1.00; In -1.31 0.10 -2.70; O 2.21 -2.11 0.30; Zn 1.20 2.51 1.51; O 1.81 -1.48 -2.34", "imaginary_wavenumber_cm⁻¹": 95}, "end": {"hydrogen_is": "H on metal", "hydrogen": [{"nearest_O_Å": 2.544, "its_metals": "Zn at 1.66 Å (3 O), In at 1.93 Å (5 O), In at 2.31 Å (5 O)", "Bader_charge_e": -0.47}]}, "end_over_the_start_eV": {"r²SCAN": 0.06, "HSE06": 0.11, "DD-PBE0": 0.11, "HISS": 0.15, "HSE06, relaxed": 0.08}, "barrier_eV": {"r²SCAN": 0.31, "HSE06": 0.33, "DD-PBE0": 0.33, "HISS": 0.31, "HSE06, relaxed": 0.34}, "barrier's_range_across_methods": {"eV": 0.03, "percent_of_their_mean": 9}, "zero-point_change_eV": 0.01, "other_saddles_that_slow_it": [{"over_r²SCAN's_highest_eV": {"r²SCAN": -0.02, "HSE06": 0.05, "DD-PBE0": 0.07, "HISS": 0.23}, "imaginary_wavenumber_cm⁻¹": 58, "zero-point_change_eV": -0.07, "prefactor_THz": {"100 °C": 38.0, "250 °C": 27.0, "400 °C": 23.0}}], "rates": {"100 °C": {"prefactor_THz": 3.5, "log10_of_the_rate_per_second": {"r²SCAN": 8.4, "HSE06": 7.9, "DD-PBE0": 7.8, "HISS": 6.3, "HSE06, relaxed": 7.8}, "range_in_decades": 2.1, "H's_rate_over_D's": 1.0}, "250 °C": {"prefactor_THz": 4.3, "log10_of_the_rate_per_second": {"r²SCAN": 9.6, "HSE06": 9.3, "DD-PBE0": 9.2, "HISS": 8.2, "HSE06, relaxed": 9.2}, "range_in_decades": 1.4, "H's_rate_over_D's": 1.0}, "400 °C": {"prefactor_THz": 4.7, "log10_of_the_rate_per_second": {"r²SCAN": 10.3, "HSE06": 10.0, "DD-PBE0": 9.9, "HISS": 9.3, "HSE06, relaxed": 10.0}, "range_in_decades": 1.0, "H's_rate_over_D's": 1.0}}, "notes": ["Its rates, and H's over D's (in r²SCAN), count the other saddle given too, while the barrier and the prefactor beside them are those of r²SCAN's highest alone. A height over it is from single points at both saddles, as the search left them, with spin tested only at a narrow gap. Relaxed HSE06 takes HSE06's."]}, {"hop": "from H on metal to a hydroxyl", "saddles_on_the_way": 1, "H_moves_Å": [2.99], "film's_change": {"furthest_move": "In by 0.91 Å", "move_over_0.5_Å": "1 In", "bonds_broken": "2 In–O"}, "saddle": {"its_unstable_mode_moves_most": "H", "hydrogen": [{"nearest_O_Å": 1.508, "its_metals": "In at 1.77 Å (4 O), In at 2.31 Å (5 O), In at 2.41 Å (6 O)", "Bader_charge_e": -0.07}], "atoms_within_3.5_Å_of_the_moving_H_xyz": "H 0.00 0.00 0.00; O -0.50 -0.67 -1.26; In 1.47 0.41 0.91; In -0.18 -2.30 0.18; In -2.37 0.19 -0.42; O 1.85 -1.75 0.51; Zn 0.20 0.58 -2.53; O -1.80 1.49 1.26; O -1.98 -1.50 0.96; O 1.10 2.61 0.62; O 2.75 0.94 -0.88; O -1.96 2.01 -1.52; Zn -0.62 3.03 1.49; Zn -1.94 0.49 2.84", "imaginary_wavenumber_cm⁻¹": 878}, "end": {"hydrogen_is": "a hydroxyl", "hydrogen": [{"nearest_O_Å": 0.979, "next_O_Å": 2.13, "between_those_O_Å": 2.76, "nearest_O's_metals": "Zn at 1.97 Å (4 O), In at 2.31 Å (5 O), In at 2.45 Å (6 O)", "Bader_charge_e": 0.58}], "trapped_electrons": {"of_the_highest_filled_level": "In with 3 O has 29% (and gains 0.92 e)"}}, "end_over_the_start_eV": {"r²SCAN": 0.47, "HSE06": 0.46, "DD-PBE0": 0.51, "HISS": 0.77, "HSE06, relaxed": 0.45}, "barrier_eV": {"r²SCAN": 1.55, "HSE06": 1.62, "DD-PBE0": 1.66, "HISS": 1.85, "HSE06, relaxed": 1.62}, "barrier's_range_across_methods": {"eV": 0.31, "percent_of_their_mean": 19}, "zero-point_change_eV": -0.04, "rates": {"100 °C": {"prefactor_THz": 70.0, "log10_of_the_rate_per_second": {"HSE06": -8.1, "DD-PBE0": -8.6, "HISS": -11.2, "HSE06, relaxed": -8.0}, "range_in_decades": 3.2, "H's_rate_over_D's": 1.9}, "250 °C": {"prefactor_THz": 47.0, "log10_of_the_rate_per_second": {"HSE06": -2.0, "DD-PBE0": -2.4, "HISS": -4.2, "HSE06, relaxed": -1.9}, "range_in_decades": 2.3, "H's_rate_over_D's": 1.6}, "400 °C": {"prefactor_THz": 40.0, "log10_of_the_rate_per_second": {"HSE06": 1.4, "DD-PBE0": 1.1, "HISS": -0.3, "HSE06, relaxed": 1.5}, "range_in_decades": 1.8, "H's_rate_over_D's": 1.5}}, "notes": ["At the saddle, in r²SCAN, the highest filled level lies over the conduction edge or within 0.3 eV of it, so in a larger cell the band may take its electrons.", "At the end, in r²SCAN, the highest filled level lies over the conduction edge or within 0.3 eV of it, so in a larger cell the band may take its electrons."]}]}], "note_on_the_runs": "A run of rough relaxations has up to four, with the time of all and the steps of the longest.", "run_times": ["rough r²SCAN relaxations of a search, in our DFT code, 11 runs (169 atoms): 150 to 773 s each on 8 vCPUs (AMD EPYC).", "rough r²SCAN bands, with their saddles and descents, in our DFT code, 66 runs (169 atoms): 94 to 2,422 s each on 8 vCPUs (AMD EPYC, Intel Xeon).", "rough r²SCAN relaxations of a search, in our DFT code (169 atoms): 1,056 s on 4 vCPUs (Intel Xeon).", "r²SCAN saddle search and single point, in our DFT code, 6 runs (169 atoms): 191 to 559 s each on 8 vCPUs (AMD EPYC, Intel Xeon).", "single points in HSE06, DD-PBE0, HISS, with the search for lower states, in our DFT code, 4 runs (169 atoms): 41 to 47 s each on one H100.", "HSE06 saddle search and single point, in our DFT code, 2 runs (169 atoms): 36 to 37 s each on one H100.", "r²SCAN relaxation and single point, in our DFT code, 5 runs (169 atoms): 160 to 240 s each on 8 vCPUs (AMD EPYC).", "HSE06 relaxation and single point, in our DFT code, 2 runs (169 atoms): 27 to 29 s each on one H100.", "the whole cell's rough r²SCAN force constants, by finite differences, in our DFT code, 6 runs (169 atoms): 175 to 223 s each on one H100.", "single points in HSE06, DD-PBE0, HISS, with the search for lower states, in our DFT code, 6 runs (169 atoms): 39 to 117 s each on one H200.", "HSE06 saddle search and single point, in our DFT code, 3 runs (169 atoms): 32 to 36 s each on one H200.", "HSE06 relaxation and single point, in our DFT code, 3 runs (169 atoms): 25 to 28 s each on one H200.", "the whole cell's rough r²SCAN force constants, by finite differences, in our DFT code, 4 runs (169 atoms): 179 to 247 s each on one H200.", "single points in r²SCAN, HSE06, DD-PBE0, HISS, with the search for lower states, in our DFT code, 6 runs (169 atoms): 41 to 53 s each on one H100."]}